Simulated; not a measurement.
{"formula": "Ca3CuIrO6", "space_group": "C2/c", "property": "lattice thermal conductivity", "of": {"temperature_K": 600}, "method": {"name": "the phonons' Boltzmann equation with three-phonon, four-phonon and isotope scattering but none by spins, and wave-like tunnelling between branches, on forces from r²SCAN", "program": "The DFT code, phono3py 4.13 and FourPhonon 1.3, with our own scripts for the force constants", "known_error": "In our test of r²SCAN near 300 K on 7 crystals with such strongly damped phonons, it was typically a factor of 1.4 from the measured value, and mostly too low. None of those was a metal or a magnet, or held hydrogen."}, "notes": ["Those differ slightly, which adds to the error of any difference between the runs, and can by itself fail a check.", "The conductivity is a mean over directions, for the perfect lattice as it is at 0 K, whether or not that survives to this temperature.", "The force constants were fitted to the forces in 70 randomly displaced supercells, with Born charges found by perturbation theory with PBEsol+U, on the crystal as relaxed in that, with a U of 7 eV on Cu and 2.5 eV on Ir.", "The strongest bonds set the cubic forces' share, which says little of a loosely held atom.", "The carriers' medians are weighted by the heat that each mode carries, and that of the free path needn't be the product of the other two. These medians follow whichever modes still carry the heat, so more scattering can raise them.", "Branches are counted from the lowest at each wavevector.", "The phonons' mesh has 250 wavevectors, and a listed mode's share of the heat is that of all its equivalent wavevectors together. The modes nearest Γ also stand for the longer waves that the mesh misses, so their shares, and those of the lowest frequencies, depend on the mesh. The four-phonon rates are sampled at random, so the lifetime and share of a mode that is scattered mostly that way can be far off.", "Tunnelling between branches is in the conductivity, and is left out of the shares of the heat and of the medians.", "The grains' walls are taken to scatter every phonon. The values by axis within one grain have the bulk crystal's tunnelling.", "An element's sites are numbered in the order in which the structure lists them.", "The heat capacity and the diffusivity too are the vibrations' alone.", "Wavevectors q are in the reciprocal axes of the conventional cell.", "The values leave out spin–orbit coupling.", "The remaining notes are on the crystal's structure and ground state.", "r²SCAN binds monovalent Cu in oxides too weakly against divalent Cu and the metal, by about 0.1 eV for each Cu atom in our test against measurement. So it makes Cu₂O unstable against CuO and Cu, though the real one is stable.", "The ground state's two gaps alone don't show whether spin–orbit coupling has inverted the bands.", "With spin–orbit coupling a gap in r²SCAN is usually too narrow, unless the bands are inverted, so it needn't be nearer the real one than the gap without.", "The magnetic orders were compared without spin–orbit coupling, which is strong on Ir, and can change which is lowest.", "r²SCAN can choose the wrong magnetic order, or give one to a crystal that really has none."], "caution": "Some of these results are doubtful; see the notes after them.", "values": {"conductivity_W_per_m_K": 1.8, "conductivity_by_axis_W_per_m_K": {"a": 2.1, "b": 1.3, "c": 2.0}, "principal_conductivities_W_per_m_K": [1.3, 1.7, 2.4], "isotopically_pure_conductivity_W_per_m_K": 1.8, "conductivity_in_100_nm_grains_W_per_m_K": 1.7, "conductivity_by_axis_within_one_100_nm_grain_W_per_m_K": {"a": 1.9, "b": 1.2, "c": 1.9}, "frequency_below_which_heat_is_carried_in_100_nm_grains_cm-1": {"50%": 69, "90%": 316}, "percent_of_heat_by_the_lowest_three_branches_in_100_nm_grains": 66, "lattice_thermal_diffusivity_mm2_per_s": 0.57, "isochoric_heat_capacity_MJ_per_m3_K": 3.19, "heat_carriers": {"median_free_path_nm": 8.8, "median_speed_km_per_s": 2.9, "median_lifetime_ps": 2.3, "percent_of_heat_capacity_that_carries_half_the_heat": 0.58}, "frequency_below_which_heat_is_carried_cm-1": {"50%": 61, "90%": 275}, "percent_of_heat_by_frequency_cm-1": {"0 to 100": 74, "100 to 200": 11, "200 to 300": 6, "300 to 400": 2, "400 to 500": 2, "500 to 600": 3, "over 600": 2}, "percent_of_heat_by_branch": {"1": 19, "2": 29, "3": 22, "4": 4, "5": 2, "6": 1, "7 to 66": 23}, "modes_that_carry_the_most_heat": [{"branch": 3, "at": "q = (1/5, 0, 0)", "equivalent_wavevectors": 2, "frequency_cm-1": 39, "speed_km_per_s": 5.3, "lifetime_ps": 9.7, "percent_of_heat": 4.5}, {"branch": 2, "at": "q = (1/5, 0, 0)", "equivalent_wavevectors": 2, "frequency_cm-1": 26, "speed_km_per_s": 3.9, "lifetime_ps": 14, "percent_of_heat": 3.6}, {"branch": 2, "at": "q = (0, 0, 1/5)", "equivalent_wavevectors": 2, "frequency_cm-1": 34, "speed_km_per_s": 3.6, "lifetime_ps": 8.2, "percent_of_heat": 2.8}, {"branch": 3, "at": "q = (0, 0, 1/5)", "equivalent_wavevectors": 2, "frequency_cm-1": 61, "speed_km_per_s": 5.6, "lifetime_ps": 3.3, "percent_of_heat": 2.7}, {"branch": 3, "at": "q = (1/5, 1/5, 0)", "equivalent_wavevectors": 4, "frequency_cm-1": 56, "speed_km_per_s": 4.9, "lifetime_ps": 3.5, "percent_of_heat": 2.5}, {"branch": 2, "at": "q = (0, 1/5, 1/5)", "equivalent_wavevectors": 4, "frequency_cm-1": 40, "speed_km_per_s": 3.4, "lifetime_ps": 5.5, "percent_of_heat": 2.4}, {"branch": 2, "at": "q = (1/5, 1/5, 0)", "equivalent_wavevectors": 4, "frequency_cm-1": 33, "speed_km_per_s": 3.3, "lifetime_ps": 7.1, "percent_of_heat": 2.3}, {"branch": 3, "at": "q = (0, 1/5, 1/5)", "equivalent_wavevectors": 4, "frequency_cm-1": 69, "speed_km_per_s": 5.1, "lifetime_ps": 2.3, "percent_of_heat": 2.3}], "heat_capacity_weighted_anharmonic_linewidth_percent_of_frequency": 6.7, "cubic_forces_at_classical_thermal_displacements_percent_of_harmonic": 23, "four_phonon_percent_of_heat_carrying_phonons_scattering": 16, "tunnelling_percent_of_conductivity": 38}, "structure": {"cell": {"a": 8.982, "b": 9.308, "c": 6.458, "beta": 89.89}, "sites": [["Ca", "4e", 0, 0.0994, 0.25], ["Ca", "8f", 0.1887, 0.4228, 0.3775], ["Cu", "4e", 0, 0.6836, 0.25], ["Ir", "4c", 0.25, 0.25, 0], ["O", "8f", 0.0541, 0.3482, 0.0426], ["O", "8f", 0.1428, 0.0685, 0.934], ["O", "8f", 0.2154, 0.3183, 0.7054]], "relaxed_in": "r²SCAN", "starting_structure": "a measured one from the Crystallography Open Database"}, "ground_state": {"method": "r²SCAN", "program": "dft", "energy_above_hull_meV_per_atom": 38, "magnetic_order": "antiferromagnetic"}, "notes_on_the_results": {"notes": ["The direction of the lowest principal value lies along b.", "The forces are those of the antiferromagnetic state that was calculated, at 0 K. Its spins then have less symmetry than the crystal, so the fit averages the force constants over their domains, and misses the harmonic forces by 0.9%. Heat that the spins carry is left out, and so is their scattering of phonons. That scattering would lower the lattice's part, above all where the spins are disordered. In our test at 300 K, MnF₂, MnO and MnTe, and NiO and Fe₂O₃ with a U, came out at 0.7 to 1.4 times their measured conductivities, but Cr₂O₃ at 3.4 times.", "The conductivity would be 14% higher without four-phonon scattering, and unchanged in the relaxation-time approximation.", "Our own correction for the longest sound waves, which phono3py's mesh samples poorly, gives 11% of the conductivity.", "Tunnelling isn't calculated again for the mean values without four-phonon scattering, with one isotope of each element and in grains, but is held at 0.69 W/(m K).", "By the fitted force constants, the lowest optical mode at Γ is 100 cm⁻¹, with 47% of its kinetic energy on Cu, 36% on O (24% on O1 and 12% on O3) and 17% on Ca; and the lowest mode of the waves that double the cell, at q = (1/2, 1/2, 0), is 56 cm⁻¹, with 31% of its kinetic energy on Ir, 26% on Cu, 24% on O (11% on O1) and 19% on Ca (17% on Ca2).", "At 600 K its phonons are strongly damped. Heat then also shifts their frequencies, which is left out, and can change the value by a third or more.", "A separate calculation of its harmonic spectrum, by frozen waves, found no imaginary mode at its own wavevectors.", "The remaining notes are on the crystal's structure and ground state.", "Without a U, the gap in r²SCAN of a compound with moments on an open d shell can be several times too narrow."]}, "run_times": {"this_property": ["Drawing of randomly displaced supercells: 3 s on 4 vCPUs (Intel Xeon).", "r²SCAN single point, 68 runs (spin-polarised): from 93 s (66 atoms, 3×3×3 k-mesh) to 10 min (88 atoms, 24 k-points) on 16 vCPUs, summing to 4.5 h.", "r²SCAN single point, 6 runs (spin-polarised): from 5.3 min (66 atoms, 3×3×3 k-mesh) to 27 min (110 atoms, 24 k-points) on 16 vCPUs (AMD EPYC), summing to 69 min.", "PBEsol+U single point, 8 runs (22 atoms, spin-polarised): from 17 s (24 k-points, light settings) to 50 s (32 k-points) on 4 vCPUs (AMD EPYC), summing to 4.6 min.", "PBEsol+U single point, 2 runs (22 atoms, spin-polarised): 52 s (144 k-points) and 76 s (192 k-points) on 16 vCPUs (AMD EPYC).", "PBEsol+U search for the lowest filling of the orbitals, 2 runs (22 atoms, 12 k-points, spin-polarised, light settings): 24 s to 1.7 min each on 4 vCPUs (AMD EPYC).", "PBEsol+U single point, 2 runs (22 atoms, spin-polarised): 25 s (24 k-points, light settings) and 80 s (32 k-points) on 4 vCPUs (AMD EPYC).", "PBEsol+U relaxation (22 atoms, 80 k-points, spin-polarised, 6 steps): 53 s on 16 vCPUs (AMD EPYC).", "PBEsol+U single point with band energies, 2 runs (22 atoms, 144 k-points, spin-polarised): 59 s (bands at 42 k-points) and 95 s (bands at 250 k-points) on 16 vCPUs (AMD EPYC).", "PBEsol+U DFPT permittivity and Born charges with their ground state (22 atoms, 144 k-points, 288-point k-mesh for the field's response in a reduced basis, spin-polarised): 10 min on 32 vCPUs (AMD EPYC).", "phono3py and FourPhonon, phonon Boltzmann transport with three-phonon scattering and randomly sampled four-phonon processes, after a fit of force constants to given forces (22 atoms, 250 three-phonon q-points): 4.3 min on 16 vCPUs (AMD EPYC).", "Together these used 99 vCPU-hours."]}}